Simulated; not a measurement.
{"formula": "Bi3AsS6", "space_group": "Cmc2_1", "property": "orbital make-up of the electronic states", "method": {"name": "r²SCAN+rVV10, with Löwdin's projections of the states", "program": "our DFT code", "known_error": "In our tests on 61 crystals, our DFT code and VASP agreed within 0.05 eV on a centre and 1 point on a share nine times in ten, but another choice of orbitals often changes a share by 10 to 60% of itself, and typically moves a centre by 0.1 eV, or by 0.3 for an early metal's d and 0.7 for a metal's p."}, "notes": ["Our DFT code projects the states on free atoms' orbitals, made orthogonal by Löwdin's method, and our own script averages over energy, so counts and shares are approximate.", "A shell's centre is the mean energy of the middle 80% of its filled states, over all its element's atoms, and its marks are the means around their 10% and 90% points. Its count includes its share of the bonds, so a formally empty shell has one too.", "Energies are from the valence-band top, and states are counted down to −17 eV. A shell may have gaps between its marks, so its centre is a mean and needn't be a level. Weight in a distant band can pull a mark far out, and the centre too.", "The shares of the highest filled and the lowest empty state are means over any states that are degenerate with them. Those within 0.3 eV can differ, since a flatter band nearby can outweigh that state.", "The rest of the states lies in shells that aren't named, such as most elements' outer s, or in no orbital, as between the atoms.", "These states are calculated without spin–orbit coupling, which would split Bi 6p.", "The remaining notes are on the crystal's structure and ground state.", "Without spin–orbit coupling, the gap in r²SCAN+rVV10 of a compound of Pb, Bi or Po can be far wider than the real one, as it is in PbTe and Bi₂Te₃.", "With spin–orbit coupling a gap in r²SCAN+rVV10 is usually too narrow, so it needn't be nearer the real one than the gap without."], "structure": {"cell": {"a": 10.864, "b": 13.618, "c": 6.904}, "sites": [["Bi", "4a", 0, 0.1069, 0], ["Bi", "8b", 0.192, 0.3888, 0.025], ["As", "4a", 0, 0.3324, 0.5966], ["S", "4a", 0, 0.2688, 0.2079], ["S", "4a", 0, 0.4721, 0.8176], ["S", "8b", 0.1556, 0.2451, 0.7356], ["S", "8b", 0.169, 0.0266, 0.2393]], "relaxed_in": "r²SCAN+rVV10", "starting_structure": "a calculated one from the Alexandria database"}, "values": {"filled_shells": {"Bi 6s": {"electrons_per_atom": 2.0, "centre_eV": -10.04, "lower_mark_eV": -13.4, "upper_mark_eV": -3.2}, "Bi 6p": {"electrons_per_atom": 2.1, "centre_eV": null, "lower_mark_eV": null, "upper_mark_eV": -1.7}, "As 4s": {"electrons_per_atom": 1.8, "centre_eV": -10.29, "lower_mark_eV": -14.9, "upper_mark_eV": -1.6}, "As 4p": {"electrons_per_atom": 2.6, "centre_eV": null, "lower_mark_eV": null, "upper_mark_eV": -1.8}, "S 3p": {"electrons_per_atom": 4.6, "centre_eV": -2.34, "lower_mark_eV": -5.6, "upper_mark_eV": -0.5}}, "shares_within_0.3_eV_of_the_valence_band_top_percent": {"S 3p": 79, "As 4s": 7, "Bi 6s": 5, "As 4p": 3, "Bi 6p": 3, "the rest": 2}, "shares_within_0.3_eV_of_the_conduction_band_bottom_percent": {"Bi 6p": 54, "S 3p": 19, "As 4p": 12, "As 4s": 1, "the rest": 14}, "shares_of_the_highest_filled_state_percent": {"S 3p": 77, "As 4s": 9, "Bi 6s": 5, "As 4p": 4, "Bi 6p": 2, "the rest": 2}, "shares_of_the_lowest_empty_state_percent": {"Bi 6p": 58, "S 3p": 16, "As 4p": 11, "the rest": 14}}, "ground_state": {"method": "r²SCAN+rVV10", "program": "our DFT code", "energy_above_hull_meV_per_atom": 89, "magnetic_order": "none"}, "notes_on_the_results": {"notes": ["Part of Bi 6p lies far down, among the s bands, which pull its lower mark down to −12.0 eV, and can pull its centre too, which comes out at −4.29 eV, so neither is given as a value.", "Part of As 4p lies far down, among the s bands, which pull its lower mark down to −12.6 eV, and can pull its centre too, which comes out at −4.83 eV, so neither is given as a value."]}, "run_times": {"this_property": ["Our DFT code, r²SCAN+rVV10 single point with density of states (20 atoms, 36 k-points, 392-point k-mesh for the density of states): 90 s on 16 vCPUs (AMD EPYC)."]}}